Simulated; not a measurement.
{"formula": "BiTaF8", "space_group": "P2_1/m", "property": "Seebeck coefficient against doping and temperature", "of": {"carriers": "holes"}, "method": {"name": "Boltzmann equation at a constant relaxation time, on r²SCAN's bands with spin–orbit coupling and without rVV10", "program": "The DFT code and BoltzTraP2 26.3.1", "known_error": "In our only tests with gaps over 1 eV in r²SCAN, on three oxides and TiCoSb, whose gaps reach 2.2 eV, it fell short of all 14 measured coefficients, typically by a third."}, "notes": ["BoltzTraP2 interpolated the bands from 177 k-points that symmetry leaves distinct, and misses further points near the edges by about 1 meV.", "Each mass is that of one parabolic band with as many holes and the same conductivity or Seebeck coefficient.", "While one sign of carrier conducts, the coefficient depends on how the relaxation time changes with energy, and not on its length. The second set of values has scattering in proportion to the density of states, which in doped crystals missed measurements by more, nearly always falling short, and sometimes had the wrong sign.", "Doping only moves the Fermi level in the static crystal's bands, which is crude at 10²¹ per cm³. Phonon drag and polarons are left out, and whether the crystal can be so doped or so heated isn't calculated.", "The remaining notes are on the crystal's structure and ground state.", "Without spin–orbit coupling, the gap in r²SCAN+rVV10 of a compound of Pb, Bi or Po can be far wider than the real one, as it is in PbTe and Bi₂Te₃.", "With spin–orbit coupling a gap in r²SCAN+rVV10 is usually too narrow, so it needn't be nearer the real one than the gap without."], "caution": "Some of these results are doubtful; see the notes after them.", "values": {"net_doping_per_cm3": [1e+18, 1e+19, 1e+20, 1e+21], "seebeck_coefficient_microvolt_per_K": {"300 K": [741, 543, 345, 156], "600 K": [807, 609, 410, 213], "900 K": [830, 632, 433, 232]}, "seebeck_coefficient_with_scattering_by_density_of_states_microvolt_per_K": {"300 K": [732, 534, 340, 185], "600 K": [865, 666, 469, 276], "900 K": [884, 685, 486, 283]}, "seebeck_coefficient_by_axis_microvolt_per_K": {"best conducting": {"300 K": [782, 584, 386, 196], "600 K": [841, 643, 444, 243], "900 K": [853, 654, 456, 251]}, "second": {"300 K": [702, 504, 305, 99], "600 K": [730, 532, 332, 123], "900 K": [743, 545, 345, 137]}, "third": {"300 K": [675, 477, 279, 90], "600 K": [725, 526, 327, 124], "900 K": [742, 544, 345, 138]}}, "conductivity_over_relaxation_time_1e18_per_ohm_m_s": {"300 K": [0.0043, 0.043, 0.42, 4.0], "600 K": [0.004, 0.04, 0.4, 4.0], "900 K": [0.0041, 0.041, 0.41, 4.1]}, "conductivity_over_relaxation_time_by_axis_1e18_per_ohm_m_s": {"best conducting": {"300 K": [0.0064, 0.065, 0.65, 7.0], "600 K": [0.0084, 0.084, 0.84, 9.0], "900 K": [0.0097, 0.097, 0.98, 10]}, "second": {"300 K": [0.0058, 0.058, 0.57, 4.5], "600 K": [0.0034, 0.034, 0.33, 2.7], "900 K": [0.0023, 0.023, 0.23, 1.9]}, "third": {"300 K": [0.00059, 0.0059, 0.056, 0.37], "600 K": [0.00031, 0.003, 0.03, 0.23], "900 K": [0.00021, 0.0021, 0.02, 0.17]}}, "fermi_level_below_the_valence_band_top_eV": {"300 K": [-0.16, -0.1, -0.04, 0.03], "600 K": [-0.37, -0.25, -0.13, 0.0], "900 K": [-0.59, -0.41, -0.23, -0.04]}, "conductivity_mass_in_electron_masses": {"300 K": [6.6, 6.6, 6.6, 7.1], "600 K": [7.0, 7.0, 7.0, 7.1], "900 K": [6.9, 6.9, 6.9, 6.9]}, "seebeck_mass_in_electron_masses": {"300 K": [6.8, 6.8, 6.8, 6.4], "600 K": [5.7, 5.7, 5.6, 5.4], "900 K": [4.5, 4.5, 4.5, 4.2]}, "highest_power_factor_over_relaxation_time_1e10_W_per_m_K2_s": {"300 K": 9.6, "600 K": 18, "900 K": 22}, "doping_at_that_power_factor_per_cm3": {"300 K": 9e+20, "600 K": 1e+21, "900 K": 1e+21}, "seebeck_coefficient_at_that_power_factor_microvolt_per_K": {"300 K": 168, "600 K": 213, "900 K": 232}, "gap_of_these_bands_eV": 4.78}, "structure": {"cell": {"a": 6.305, "b": 6.737, "c": 7.089, "beta": 104.58}, "sites": [["Bi", "2e", 0.0712, 0.25, 0.4247], ["Ta", "2e", 0.6896, 0.25, 0.8152], ["F", "2e", 0.4525, 0.25, 0.9244], ["F", "2e", 0.5016, 0.25, 0.5605], ["F", "2e", 0.8842, 0.25, 0.0727], ["F", "2e", 0.9575, 0.25, 0.7157], ["F", "4f", 0.196, 0.5338, 0.6097], ["F", "4f", 0.2777, 0.029, 0.2019]], "relaxed_in": "r²SCAN+rVV10", "starting_structure": "a guess, made by putting other elements into another crystal's structure, and relaxing or resizing it with learned potentials"}, "ground_state": {"method": "r²SCAN+rVV10", "program": "dft", "energy_above_hull_meV_per_atom": 10, "magnetic_order": "none"}, "notes_on_the_results": {"notes": ["The holes are so heavy that they may hop rather than move in bands, which the calculation assumes.", "The bands have a gap of 4.78 eV, against a gap of 5.16 eV without spin–orbit coupling.", "Within 0.3 eV of their top, the valence bands have maxima at the zone-boundary point k = (0.5, 0, 0) (one valley). Here k is in the reciprocal axes of the conventional cell. Valleys with a barrier of under 15 meV between them count as one.", "The values without an axis are for grains of all orientations side by side. In so low a symmetry the axes are the conductivity's principal ones, which are found anew at each doping and temperature. It can conduct under 5% as well along the third as it does at best, so the coefficient there is of little use.", "The highest power factor is sought among the dopings of 10¹⁷ to 10²¹ per cm³ that give the coefficient the carriers' own sign, and leave the Fermi level within 0.5 eV of the gap. At 600 and 900 K it is still rising at one of those limits."]}, "run_times": {"this_property": ["r²SCAN single point (20 atoms, 36 k-points): 11 s on 4 vCPUs (AMD EPYC).", "r²SCAN single point (20 atoms, 126 k-points): 10 s on 16 vCPUs (AMD EPYC).", "r²SCAN single point with band energies (20 atoms, 36 k-points, bands at 100 k-points): 10 s on 16 vCPUs (AMD EPYC).", "r²SCAN single point with band energies, 2 runs (20 atoms, 36 k-points): 15 s (bands at 11 k-points) and 16 s (bands at 22 k-points) on 4 vCPUs (AMD EPYC).", "r²SCAN+SOC single point with band energies, 2 runs (20 atoms, 36 k-points): 32 s (bands at 44 k-points) and 2.1 min (bands at 169 k-points) on 16 vCPUs (Intel Xeon).", "BoltzTraP2, band interpolation and Boltzmann transport (20 atoms, 12 bands, 177 irreducible k-points): 3 s on 4 vCPUs (AMD EPYC).", "BoltzTraP2, band interpolation and search for valleys (20 atoms, 12 bands, 177 irreducible k-points): 2 s on 4 vCPUs (AMD EPYC).", "Together these used 51 vCPU-minutes."]}}